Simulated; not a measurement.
{"formula": "CsSr2Nb3O10", "space_group": "P4/mmm", "property": "Seebeck coefficient against doping and temperature", "of": {"carriers": "holes"}, "method": {"name": "Boltzmann equation at a constant relaxation time, on HSE06's bands with spin–orbit coupling, as our own script fitted them to its levels and r²SCAN's", "program": "The DFT code and BoltzTraP2 26.3.1", "known_error": "In our only tests with gaps over 1 eV in r²SCAN, on three oxides and TiCoSb, whose gaps reach 2.2 eV, it fell short of all 14 measured coefficients, typically by a third. Our checks add no k-points between the lines that a note describes, so a value can occasionally be off by several times what they show, above all where many bands cross near an edge, as in a supercell."}, "notes": ["Each mass is that of one parabolic band with as many holes and the same conductivity or Seebeck coefficient.", "While one sign of carrier conducts, the coefficient depends on how the relaxation time changes with energy, and not on its length. The second set of values has scattering in proportion to the density of states, which in doped crystals missed measurements by more, nearly always falling short, and sometimes had the wrong sign.", "Doping only moves the Fermi level in the static crystal's bands, which is crude at 10²¹ per cm³. Phonon drag and polarons are left out, and whether the crystal can be so doped or so heated isn't calculated.", "The remaining notes are on the crystal's structure and ground state.", "The gap in r²SCAN is typically 20 to 30% too narrow, by our tests."], "caution": "Some of these results are doubtful; see the notes after them.", "structure": {"cell": {"a": 3.944, "c": 15.415}, "sites": [["Cs", "1a", 0, 0, 0], ["Sr", "2g", 0, 0, 0.3562], ["Nb", "1d", 0.5, 0.5, 0.5], ["Nb", "2h", 0.5, 0.5, 0.2178], ["O", "2e", 0, 0.5, 0.5], ["O", "2h", 0.5, 0.5, 0.1036], ["O", "2h", 0.5, 0.5, 0.3736], ["O", "4i", 0, 0.5, 0.2443]], "relaxed_in": "r²SCAN", "starting_structure": "a calculated one from the Materials Project"}, "values": {"net_doping_per_cm3": [1e+18, 1e+19, 1e+20, 1e+21], "seebeck_coefficient_microvolt_per_K": {"300 K": [752, 554, 356, 162], "600 K": [804, 606, 407, 207], "900 K": [830, 632, 433, 232]}, "seebeck_coefficient_with_scattering_by_density_of_states_microvolt_per_K": {"300 K": [733, 535, 342, 173], "600 K": [824, 626, 428, 232], "900 K": [846, 647, 448, 246]}, "seebeck_coefficient_by_axis_microvolt_per_K": {"a": {"300 K": [754, 556, 358, 162], "600 K": [805, 607, 408, 207], "900 K": [830, 632, 433, 232]}, "c": {"300 K": [641, 443, 247, 73], "600 K": [null, null, null, null], "900 K": [null, null, null, null]}}, "conductivity_over_relaxation_time_1e18_per_ohm_m_s": {"300 K": [0.0091, 0.091, 0.92, 9.5], "600 K": [0.0095, 0.095, 0.95, 9.6], "900 K": [0.0096, 0.096, 0.96, 9.6]}, "conductivity_over_relaxation_time_by_axis_1e18_per_ohm_m_s": {"a": {"300 K": [0.013, 0.13, 1.4, 14], "600 K": [0.014, 0.14, 1.4, 14], "900 K": [0.014, 0.14, 1.4, 14]}, "c": {"300 K": [0.00059, 0.0058, 0.054, 0.29], "600 K": [null, null, null, null], "900 K": [null, null, null, null]}}, "fermi_level_below_the_valence_band_top_eV": {"300 K": [-0.16, -0.1, -0.04, 0.04], "600 K": [-0.36, -0.24, -0.12, 0.01], "900 K": [-0.58, -0.4, -0.22, -0.03]}, "conductivity_mass_in_electron_masses": {"300 K": [3.1, 3.1, 3.1, 3.0], "600 K": [3.0, 3.0, 3.0, 2.9], "900 K": [2.9, 2.9, 2.9, 2.9]}, "seebeck_mass_in_electron_masses": {"300 K": [7.4, 7.4, 7.4, 6.8], "600 K": [5.6, 5.5, 5.5, 5.1], "900 K": [4.5, 4.5, 4.5, 4.2]}, "highest_power_factor_over_relaxation_time_1e10_W_per_m_K2_s": {"300 K": 25, "600 K": 41, "900 K": 52}, "doping_at_that_power_factor_per_cm3": {"300 K": 1e+21, "600 K": 1e+21, "900 K": 1e+21}, "seebeck_coefficient_at_that_power_factor_microvolt_per_K": {"300 K": 165, "600 K": 207, "900 K": 232}, "gap_of_these_bands_eV": 2.89}, "ground_state": {"method": "r²SCAN", "program": "dft", "energy_above_hull_meV_per_atom": 0, "magnetic_order": "none"}, "notes_on_the_results": {"notes": ["The bands are r²SCAN's, corrected by a fit to HSE06's own levels at 36 k-points. Near the edges the fit misses a point that is left out of it by about 6 meV, on average.", "The bands have a gap of 2.89 eV, against a gap of 1.97 eV in r²SCAN with spin–orbit coupling.", "The sums count the calculated bands' states within 1.2 eV of the band edges, with BoltzTraP2's limit on the Fermi function's argument (fd._FD_XMAX) set to 60. For the second set, our script finds the mean squared velocity at each energy in bins of 0.005 meV, on up to eight randomly shifted k-meshes.", "BoltzTraP2 interpolated the bands from 504 k-points that symmetry leaves distinct, and misses further points near the edges by about 1 meV. The crystal's lattice planes lie up to 15.4 Å apart, so each k-point near a band edge was put on a line of 16 across the zone, at right angles to those planes. As a check, the sums were repeated with lines of half as many, and with a Fourier series that is smoother from one line to the next, each time with other random shifts. That changes the given tables of Seebeck coefficients and conductivities by 5% or less, with a coefficient's size taken as at least 86 μV/K and at most 500. Any that it changes by over 5%, or doesn't give, is null, as is an axis's coefficient wherever its conductivity is. So is any mass or power factor that rests on one, or itself changes by over 10%, or whose best doping isn't settled. The values along an axis are null wherever it conducts under 2% as well as the best, since the fit's errors of a few meV can exceed the bands' own dispersion along it.", "The values without an axis are for grains of all orientations side by side. It can conduct under 5% as well along c as it does at best, so the coefficient there is of little use.", "The highest power factor is sought among the dopings of 10¹⁷ to 10²¹ per cm³ that give the coefficient the carriers' own sign, and leave the Fermi level within 0.5 eV of the gap. At 600 and 900 K it is still rising at one of those limits."]}, "run_times": {"this_property": ["r²SCAN+SOC single point with band energies, 6 runs (16 atoms, 32 k-points): from 7 s (bands at 6 k-points) to 29 s (bands at 59 k-points) on 16 vCPUs (AMD EPYC), summing to 1.8 min.", "Gaussian-process model of a hybrid's correction to the bands, 3 runs: 1 s each on 4 vCPUs (AMD EPYC), summing to 3 s.", "HSE06+SOC single point with band energies, 2 runs (16 atoms, 18 k-points, light settings): 77 s (bands at 12 k-points) and 1.7 min (bands at 18 k-points) on 16 vCPUs (AMD EPYC).", "r²SCAN+SOC single point with band energies, 4 runs (16 atoms, 32 k-points): from 55 s to 68 s (both of those: bands at 90 k-points) on 16 vCPUs (Intel Xeon), summing to 4.0 min.", "BoltzTraP2, band interpolation and Boltzmann transport, 3 runs (16 atoms, 13 bands): from 24 s (276 irreducible k-points) to 44 s (504 irreducible k-points) on 4 vCPUs (AMD EPYC), summing to 1.7 min.", "Together these used 2.5 vCPU-hours."]}}